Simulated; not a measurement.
{"formula": "ScAg3Au", "space_group": "Cm", "property": "electric field gradients and quadrupole couplings", "method": {"name": "r²SCAN", "program": "dft", "known_error": "These runs use's own PAW data, which differ from the ground state's."}, "notes": ["The gradients are for atoms at rest. Vzz is the tensor's principal value of largest size. A coupling is the size of eQVzz/h, for the isotope's tabulated quadrupole moment Q (Stone, IAEA, INDC(NDS)-0833, 2021). A site's number counts its element's sites in the structure's order.", "Spin–orbit coupling is left out, which can move the gradients at and beside Au. In our tests it moved some heavy elements' by next to nothing, and Bi's in Bi₂Se₃ by over half."], "caution": "Some of these results are doubtful; see the notes after them.", "structure": {"cell": {"a": 9.24, "b": 4.068, "c": 6.564, "beta": 134.12}, "sites": [["Sc", "2a", 0, 0, 0], ["Ag", "2a", 0.197, 0, 0.5894], ["Ag", "2a", 0.5925, 0, 0.7839], ["Ag", "2a", 0.7996, 0, 0.3936], ["Au", "2a", 0.3932, 0, 0.1805]], "relaxed_in": "r²SCAN", "starting_structure": "a calculated one from the Open Quantum Materials Database"}, "values": {"sites": {"Sc": {"Vzz_1e21_V_per_m2": 1.36, "asymmetry": 0.88, "isotope": "45Sc", "quadrupole_coupling_size_MHz": 7.24, "highest_NQR_line_MHz": 1.42}, "Ag1": {"Vzz_1e21_V_per_m2": -3.34, "asymmetry": 0.05}, "Ag2": {"Vzz_1e21_V_per_m2": -4.77, "asymmetry": 0.57}, "Ag3": {"Vzz_1e21_V_per_m2": -4.24, "asymmetry": 0.93}, "Au": {"Vzz_1e21_V_per_m2": -9.73, "asymmetry": 0.13, "Vzz_axis": "at 81° to its shortest bond (to Sc)", "isotope": "197Au", "quadrupole_coupling_size_MHz": 129, "highest_NQR_line_MHz": 64.6}}}, "ground_state": {"method": "r²SCAN", "program": "dft", "energy_above_hull_meV_per_atom": 44, "magnetic_order": "none"}, "notes_on_the_results": {"notes": ["By Löwdin's projections in the DFT code, Au's d orbitals hold 9.69 electrons, and dxy + dx²−y² − (dxz + dyz)/2 − dz² is −0.03, with z along the axis of Vzz. These counts move charge from anions to cations, so they compare only between sites with like neighbours, and to about 0.03 electron. A positive imbalance makes Vzz more positive, but uneven p orbitals, which aren't counted, often outweigh it.", "The gradient at Au is less sure than the known error says. Those of linear gold(I) were 11 to 38% too small, and those of square-planar gold(III) up to 1.9 mm/s off, most of all where the measured one is near zero.", "At Sc, Ag1, Ag2 and Ag3, a coarser mesh of k-points may change the gradient by up to a quarter, or by 0.04 × 10²¹ V/m² where it is small.", "Where the asymmetry is near 1, Vzz's sign and axis say little."]}, "run_times": {"this_property": ["r²SCAN single point with electric field gradients (5 atoms, 4,680 k-points): 88 s on 16 vCPUs (Intel Xeon).", "r²SCAN single point with electric field gradients on a coarser k-mesh as a check (5 atoms, 2,304 k-points): 3.0 min on 4 vCPUs (Intel Xeon).", "r²SCAN single point (5 atoms, 1,080 k-points): 53 s on 4 vCPUs (AMD EPYC).", "Together these used 39 vCPU-minutes."]}}